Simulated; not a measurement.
{"formula": "NaGaH3BP2O10", "space_group": "C2/c", "property": "large polarons", "method": {"name": "r²SCAN, by Fröhlich's model and Feynman's solution of it, from the band masses, the Born charges and the vibrations at Γ", "program": "dft", "known_error": "In our tests on six simple semiconductors and halides, the electrons' coupling lay within 20% of the value that follows from measurements in five (listed by Devreese, arXiv:cond-mat/0004497) and was half of it in CuCl (whose measured phonon we took from memory), and holes, edges of d or f bands and compounds of Pb, Bi or Po weren't tested."}, "notes": ["Masses are in electron masses, at the polar phonons' energy from each band edge, and α is the Fröhlich coupling. The model leaves out short-range forces, which can trap a carrier whatever its α.", "Here k is in the reciprocal vectors of the cell that is given.", "The remaining notes are on the crystal's structure and ground state.", "The gap in r²SCAN is typically 20 to 30% too narrow, by our tests."], "caution": "Some of these results are doubtful; see the notes after them.", "values": {"electron_frohlich_coupling": null, "electron_polaron_binding_meV": null, "electron_polaron_mass_m_e": null, "hole_frohlich_coupling": null, "hole_polaron_binding_meV": null, "hole_polaron_mass_m_e": null, "mean_longitudinal_polar_phonon_meV": null}, "structure": {"cell": {"a": 10.395, "b": 8.114, "c": 9.074, "beta": 116.5}, "sites": [["Na", "4e", 0, 0.1351, 0.25], ["Ga", "4c", 0.25, 0.25, 0], ["H", "4d", 0.25, 0.25, 0.5], ["H", "8f", -0.0099, 0.3181, 0.9272], ["B", "4e", 0, 0.5298, 0.25], ["P", "8f", 0.2224, 0.0666, 0.6778], ["O", "8f", 0.0621, 0.3703, 0.9013], ["O", "8f", 0.1108, 0.4205, 0.2484], ["O", "8f", 0.1619, 0.1995, 0.5413], ["O", "8f", 0.1719, 0.1064, 0.11], ["O", "8f", 0.1743, 0.0983, 0.8105]], "relaxed_in": "r²SCAN", "starting_structure": "a measured one from the Crystallography Open Database"}, "ground_state": {"method": "r²SCAN", "program": "dft", "energy_above_hull_meV_per_atom": 0, "magnetic_order": "none"}, "notes_on_the_results": {"notes": ["A vibration at Γ is imaginary, at 563i cm⁻¹, so the crystal would distort. That vibration's kinetic energy is 63% H, 20% P and 12% O.", "ε∞ is 2.62. What follows is for the undistorted crystal, and leaves out any vibration that stays imaginary with the long wave's own field. By the others, 1/ε∞ − 1/ε₀, as a mean over directions, is 0.367. The longitudinal polar modes that screen most lie between 30 and 164 meV. One mean stands for them only roughly. Of all this, only ε∞ counts as a value.", "Electrons, at Γ: the conductivity mass is 0.51, and α uses ⟨√m⟩² = 0.52. Summed over the polar modes, α is 3.93, and with a mean phonon of 68 meV the length √(ħ/2mω) is 10.4 Å. The polaron is bound by 283 meV, and its mass is 1.3. None of these numbers for the electrons counts as a value, since the crystal would distort.", "Holes, at a point near k = (0.87, 0, −0.29): the conductivity mass is 0.67, and α uses ⟨√m⟩² = 11. Summed over the polar modes, α is 17.92, and with a mean phonon of 68 meV the length √(ħ/2mω) is 2.3 Å. The polaron is bound by 2530 meV, and its mass is 29. With the band's anisotropy, the coupling is taken to add to the polaron's mass as α = 8.44 would in a round band. By direction and band, the masses run from about 5.3 to 23 or more, so one mass stands for them only roughly. The polaron's binding and mass are unsure, since so strongly coupled a carrier may well trap itself and hop, which a large polaron's model doesn't describe. None of these numbers for the holes counts as a value, since the crystal would distort, and since in some directions their band turns back short of the energy at which its mass is fitted, which can make the conductivity mass several times too light, and since in r²SCAN another valley at Γ, or a flat stretch of the band, lies within 0.05 eV of their edge, and the model leaves that out.", "The remaining notes are on the crystal's structure and ground state.", "Learned potentials relaxed some other structures of this formula and put them higher, and DFT didn't calculate them, so one may still be lower."]}, "run_times": {"this_property": ["r²SCAN DFPT Γ-point phonons, permittivity and Born charges with their ground state (36 atoms, 32 k-points, further k-points of its own for the field's response): 52 s on 16 vCPUs (AMD EPYC).", "r²SCAN single point with band energies, 4 runs (36 atoms, 32 k-points): from 5 s (bands at 5 k-points) to 56 s (bands at 197 k-points) on 16 vCPUs, summing to 1.8 min.", "r²SCAN single point with band energies (36 atoms, 32 k-points, bands at 1 k-point): 27 s on 4 vCPUs (Intel Xeon).", "Together these used 44 vCPU-minutes."]}}